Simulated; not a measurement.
{"title": "NF₃ breaking its N–F bond, on bare TaC(100)", "sort": "an etchant's dissociation", "process": "chemical etching, by neutral molecules or atoms in a vacuum, with no ions, light or solvent", "equation": "the surface + NF₃(g) → F (on 1 Ta) + NF₂ (on 1 Ta)", "notation": "A star marks an atom that is bound to the rest of the solid, a dot a dangling bond, and (g) one molecule or atom in the gas.", "surface": "bare TaC(100).", "molecules": ["NF₃, nitrogen trifluoride"], "series": [{"series": "A molecule breaks one of its bonds on a bare surface (the surface: bare TaC(100))", "what_changes": "the etchant", "here": "NF₃"}, {"series": "A molecule breaks one of its bonds on a bare surface (the etchant: NF₃)", "what_changes": "the surface and its site", "here": "bare TaC(100)"}], "method": {"slab": "The slab was cut from the bulk crystal, with 4 atomic layers. The lowest 2 are held at the bulk's places. For this record DFT relaxed all but the 52 held atoms of the slab's 104 (Ta₅₂C₅₂), in a periodic cell of 11.35 by 11.35 Å at 90° (1.29 nm²) that is 25 Å high.", "dft": "Plane-wave PAW DFT, with a cutoff of 570 eV (around which the plane waves fade out), a 4×4 mesh of k-points shifted from Γ by 0.5 and 0.5 of a step, Gaussian smearing of 0.2 eV and a dipole correction. Each gas is one molecule in a box, at the same cutoff. Structures were converged on r²SCAN+rVV10's own forces, to 0.03 eV/Å unless a doubt says otherwise, by our optimiser, in which a learned potential only chooses the next point. Each energy is then a single point with a search for lower electronic states, magnetic ones included. The values in rev-vdW-DF2 and RPBE are such single points on r²SCAN+rVV10's structures, and not those methods' own minima or saddles. RPBE has no dispersion term, so can put a state that dispersion binds, as it does a large adsorbed molecule, far too high.", "search": "Paths were searched with the potential PET-MAD (PET-MAD-S 1.6, learned from r²SCAN without spin), with D3(BJ) added. From 3 choices of reacting atoms it relaxed 112 poses with the bonds half made, tried to climb from 16 of them to saddles, and drove the bonds from 10 other starts, and found 10 paths, repeats included. The choices were of these sorts: with only F drawn to Ta; with F drawn to Ta and N to C; with F drawn to Ta and N to Ta. One of the lowest paths was then tried in DFT. A lower path, or another reaction altogether, may exist. Any barrier between the gas and the path's start wasn't searched for in DFT. Beside those counts, a second search from 31 new starts, with another learned potential, offered DFT no further path. The lowest product was sought from poses of the whole gas, and then by 563 relaxations in another learned potential, with the fragments set down at random sites or as in like cases' products. DFT relaxed 8 of the forms that those searches gave, and 1 more, built by rule from this or like cases' products. The times that are listed leave out those searches' runs on the potentials.", "zero_point_terms": "They are harmonic, from the vibrations of 10 atoms at and around the reacting bonds, with all the others held."}, "known_errors": ["This sort of step hasn't been checked against measurements. Where 17 saddles from the same search were set against experiments, mostly for small molecules on silicon and metals, r²SCAN+rVV10's energy from the gas was off by 0.38 eV on average (70% of their mean size), and too low in 16. In a related check of 14 measured bonds of H, O, Cl and I atoms to metals, r²SCAN+rVV10 overbound by a mean 12% (28% in the four with a halogen), where RPBE erred by 5%.", "In a random 44 steps with a whole barrier, a harder search from another seed moved that by a mean 0.04 eV (3%), and lowered no highest saddle by over 0.05 eV, but in two it found only a barrier 0.3 or 0.5 eV (5 or 48%) higher. Of eight with a partial or stray path, it lowered one by 1.05 eV (75% of those barriers' mean). Of 11 with no barrier, it gave a saddle in one. ", "Energies are electronic ones, extrapolated to no smearing, with no zero-point, thermal or entropy terms and no spin–orbit coupling. They hold for this slab and coverage, and the slab's size wasn't varied for this case."], "reacting_bonds": {"mechanism_searched": "One N–F bond parts. The halves were drawn towards open atoms of the surface, but are free to end anywhere, or to part further.", "site_and_mechanism": "with only F drawn to Ta", "bonds_to_break": ["F106–N105"], "pairs_that_the_search_drew_together": ["Ta79–F106"]}, "outcome": "No barrier was found along this path. DFT followed it downhill to the reacted state. It starts 0.12 eV below the reactants apart, with the gas's nearest atom 4.0 Å from one of the surface's. The gas can also stay whole, as the adsorbed complex, and the barrier from that is unknown. At another site the product's fragments didn't hold, but parted further as DFT relaxed them, for a reaction energy of -7.82 eV in r²SCAN+rVV10.", "values": [{"quantity": "barrier from the path's start to its end", "definition": "No saddle was found, in r²SCAN+rVV10. The other methods didn't test that.", "eV": {"r²SCAN+rVV10": 0.0}}, {"quantity": "adsorption energy", "definition": "The energy of the adsorbed complex less that of the reactants apart. It's negative where the gas binds, before it reacts. Only places near the reacting sites were searched.", "eV": {"r²SCAN+rVV10": -0.52, "rev-vdW-DF2": -0.37, "RPBE": 0.18}, "agreement": "The slab's 2 methods with dispersion agree on the sign, and span 0.15 eV, or 29% of r²SCAN+rVV10's value. RPBE, without dispersion, has the opposite sign to r²SCAN+rVV10.", "zero_point_term_to_add_eV": {"r²SCAN+rVV10": 0.02}}, {"quantity": "reaction energy", "definition": "The energy of the path's end less that of the reactants apart. It's negative where the step releases energy. The product is the minimum in which this path ends, and may not be the lowest.", "eV": {"r²SCAN+rVV10": -4.45, "rev-vdW-DF2": -4.09, "RPBE": -3.48}, "agreement": "The slab's 2 methods with dispersion agree on the sign, and span 0.36 eV, or 8% of r²SCAN+rVV10's value. RPBE, without dispersion, has the same sign as r²SCAN+rVV10.", "zero_point_term_to_add_eV": {"r²SCAN+rVV10": 0.0}}], "notes": ["A separate search over sites and conformers found no product of this equation alone that lies more than 0.05 eV below this path's."], "states": {"about": "All of these are r²SCAN+rVV10's, unless a key names another method. An atom's number is its place in the cell, and a bonded neighbour is any atom within about 1.3 times the sum of the covalent radii, which at a saddle can be a mere contact. Energies count from the surface before the step, with any arriving gas far away. Where a molecule has no bound empty level, its LUMO is a state of its box. A d band's centre is taken from 10 eV below the Fermi level to 5 eV above. The dipole is the whole cell's, and is positive where its positive end is on top.", "in_order": [{"state": "the surface before the step", "is": "a minimum", "bonded_neighbours_Å": {"Ta79": "C66 2.07, C104 2.23, C101 2.23, C92 2.23, C102 2.23"}, "bader_charges_e": {"Ta79": 1.97}, "work_function_eV": 3.61, "d_band_centres_from_the_fermi_level_eV": {"Ta79": 0.15}, "dipole_e_Å": -0.22}, {"state": "the arriving gas", "is": "a molecule of NF₃", "lengths_Å": {"F106–N105": 1.38}, "bonded_neighbours_Å": {"N105": "F107 1.38, F108 1.38, F106 1.38", "F106": "N105 1.38"}, "bader_charges_e": {"N105": 0.88, "F106": -0.29}, "homo_lumo_gap_eV": {"r²SCAN+rVV10": 8.08}}, {"state": "the adsorbed complex", "is": "a minimum off the path, the lowest that was found with the gas whole, which may lie at another site", "energy_eV": -0.52, "lengths_Å": {"F106–N105": 1.38, "N105–Ta83": 2.49, "F106–Ta83": 3.33}, "bonded_neighbours_Å": {"Ta83": "C70 2.14, C92 2.24, C104 2.24, C96 2.24, C95 2.24, N105 2.49", "N105": "F107 1.38, F108 1.38, F106 1.38, Ta83 2.49", "F106": "N105 1.38"}, "bader_charges_e": {"Ta83": 1.98, "N105": 0.77, "F106": -0.29, "sum over the atoms from the gas": -0.08}, "work_function_eV": 3.47, "dipole_e_Å": -0.13, "other_bonds_since_the_reactants": "Ta83–N105 formed"}, {"state": "the path's start", "is": "no minimum, but the point from which DFT's free relaxation began, as the potential's search placed it", "energy_eV": -0.12, "lengths_Å": {"F106–N105": 1.38, "Ta79–F106": 4.02}}, {"state": "the path's end", "is": "a minimum", "energy_eV": -4.45, "lengths_Å": {"F106–N105": 3.17, "Ta79–F106": 1.89}, "bonded_neighbours_Å": {"Ta79": "F106 1.89, C104 2.23, C92 2.23, C101 2.25, C102 2.25, C66 2.33", "N105": "F108 1.39, F107 1.39, Ta89 2.09", "F106": "Ta79 1.89"}, "bader_charges_e": {"Ta79": 2.36, "N105": 0.09, "F106": -0.68, "sum over the atoms from the gas": -1.29}, "work_function_eV": 4.44, "dipole_e_Å": -0.81, "other_bonds_since_the_reactants": "Ta89–N105 formed"}]}, "structures": {"about": "Positions in Å of the reacting groups and the atoms that hold them, with the vacuum along +z. The minima and saddles are r²SCAN+rVV10's. The slab is periodic in its plane, so two bonded atoms may be printed a cell apart.", "the path's start": "C66 9.61 8.74 10.48; Ta79 9.61 8.74 12.55; Ta89 6.99 10.48 12.55; C92 11.79 9.17 12.72; C101 7.42 8.30 12.72; C102 9.17 10.92 12.73; C104 10.05 6.55 12.72; N105 9.14 10.12 16.82; F106 10.18 9.25 16.50; F107 9.81 11.09 17.53; F108 8.50 9.43 17.82", "the path's end": "C66 9.61 8.73 10.50; Ta79 9.62 8.73 12.83; Ta89 6.97 10.49 12.73; C92 11.80 9.17 12.68; C101 7.42 8.28 12.68; C102 9.19 10.93 12.67; C104 10.04 6.54 12.68; N105 7.00 10.51 14.82; F106 9.62 8.73 14.72; F107 7.94 11.25 15.54; F108 6.82 9.38 15.59"}, "run_times": ["search for the step's paths with the learned potential PET-MAD and D3(BJ) (108 atoms): 1,284 s on 16 vCPUs (AMD EPYC).", "starts for a second search with the learned potential PET-MAD and D3(BJ) (108 atoms): 308 s on 8 vCPUs (AMD EPYC).", "searches for saddles and their ends with a learned potential, and not DFT (108 atoms): 24 s on one shared H100.", "r²SCAN+rVV10 relaxation, with the learned potential PET-MAD choosing the steps, 11 runs (104 to 108 atoms): 489 to 4,136 s each on 32 vCPUs (AMD EPYC 9755, Intel Xeon, Intel Xeon 6975P-C).", "r²SCAN+rVV10 single point, with a search for lower electronic states, 13 runs (104 to 108 atoms): 821 to 2,350 s each on 32 vCPUs (AMD EPYC, AMD EPYC 9755, Intel Xeon, Intel Xeon 6975P-C).", "r²SCAN+rVV10 relaxation of a molecule in the DFT code, with the learned potential PET-MAD choosing the steps (4 atoms): 17 s on 8 vCPUs (AMD EPYC).", "r²SCAN+rVV10 single point of a molecule in the DFT code, with a search for lower electronic states (4 atoms): 14 s on 8 vCPUs (AMD EPYC).", "r²SCAN+rVV10 search for saddles and their ends in the DFT code, with the learned potential PET-MAD choosing the steps (108 atoms): 2,945 s on 32 vCPUs (Intel Xeon).", "rev-vdW-DF2 single point of a molecule in the DFT code, with a search for lower electronic states (4 atoms): 11 s on 8 vCPUs (AMD EPYC).", "RPBE single point of a molecule in the DFT code, with a search for lower electronic states (4 atoms): 6 s on 8 vCPUs (AMD EPYC).", "rev-vdW-DF2 single point, with a search for lower electronic states (104 atoms): 994 s on 32 vCPUs (Intel Xeon).", "RPBE single point, with a search for lower electronic states (104 atoms): 731 s on 32 vCPUs (Intel Xeon).", "rev-vdW-DF2 single points on 2 structures in the DFT code, with a search for lower electronic states (108 atoms): 2,669 s on 32 vCPUs (AMD EPYC 9755).", "RPBE single points on 2 structures in the DFT code, with a search for lower electronic states (108 atoms): 1,225 s on 32 vCPUs (AMD EPYC).", "r²SCAN+rVV10 force constants by finite differences in the DFT code, 3 runs (104 to 108 atoms): 3,562 to 11,064 s each on 32 vCPUs (Intel Xeon).", "r²SCAN+rVV10 force constants by finite differences in the DFT code (4 atoms): 47 s on 8 vCPUs (AMD EPYC)."]}